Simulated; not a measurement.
{"material": "HfO2 with Er on 18.8% of the cation sites and compensating vacancies on 4.69% of the O sites, stress-free", "series": ["HfO2 with 6 X on cation sites and 3 anion vacancies, in a cell of 32 formula units, stress-free: the element X changes", "HfO2 with 2n Er on cation sites and n anion vacancies, in a cell of 32 formula units, stress-free: the number n changes", "Fluorite oxides with 6 Er on cation sites and 3 anion vacancies, in a cell of 32 formula units, stress-free: the host changes"], "method": "Plane-wave PAW DFT in our DFT code, with static nuclei, in a neutral periodic cell of 32 formula units, Hf26Er6O61. Structures were searched with the learned potential PET-MAD, which also proposed the steps, and relaxed on r²SCAN+rVV10's forces at the k-point (¼, ¼, ¼). Values in r²SCAN, PBEsol and LDA are each relaxed again in that functional, on its own lattice, and HSE06's are single points on the r²SCAN+rVV10 structures. Energies, gaps and charges are taken on four k-points that include Γ, after a search for lower electronic states, which also tries spin in the main method, and in the others if the gap is narrow. A gap is between the last filled and the first empty level there, a defect's included. The smooth cutoff is centred at 570 eV, or 510 eV in HSE06. The cell's edges are free and its angles held, but for the monoclinic phase's own. The polar phase's long axis is a, its polar and spacer layers alternate along b, and its polar axis is c. Space groups are those of the pure oxides. Each phase was tested for a plateau by relaxing its atoms further, towards 0.001 eV/Å, and then its cell if they moved, and any fall of over 0.5 meV per formula unit was kept. The cations are in one fixed quasi-random arrangement. The 4f shell of Er is held in the core. Coordinations are Hoppe's effective ones, with their weighted bond lengths. PET-MAD tried each compensating vacancy or guest anion on each site in turn, separately in each stress-free phase. With several such vacancies that reaches only a few of their arrangements, so a phase's lowest one may lie several to tens of meV per formula unit under the one that is given. The search for the tetragonal phase leans against forms in which Hf and Zr lose their eighth bond, and of two searches for a sevenfold phase, one that keeps it whole is preferred to one that half collapses. Two cells' levels are lined up by the mean electrostatic potential at their O atoms. There is no vibrational, surface or interface energy.", "known_errors": ["The checks against measurements give mean differences, for r²SCAN+rVV10 unless another method is named. Our marks were set beforehand. A value's is in brackets, and changes between compositions or stresses have to be within 50% of their size, with 80% going the right way.", "The polar phase's lattice constants, against measured ones of HfO2 with Ce, Y or Zr and of ZrO2: 0.6% off on 16 values (mark 1%). This met our marks.", "The HSE06 gap, against a film of Hf0.5Zr0.5O2: 6% too high on 1 value (mark 10%). This met our marks.", "The tetragonal phase's energy over the monoclinic's at 0 K, against the heats of that change in hot HfO2 and ZrO2: 28% too high on 2 values (mark 30%); the change is 98% off. This missed our marks.", "Whether the dopants with which one lab found a high remanent polarisation (Y, La, Sr, Ba, Nd, Sm and Er) favour polar over monoclinic HfO2, at 6.25%, more than those with a low one (Al, Ga, In, Mg, Co and Ni): 42 of 42 pairs go the right way. This met our marks. The order within either group wasn't tested.", "Which way HfO2's phases move with more Y, Sr, Ba, Mg or Ce, against experiment: 5 of 6 go the right way. This met our marks. The wrong one is Mg's.", "Other dopants weren't checked, nor the effects of vacancies or strain.", "VASP's r²SCAN+rVV10 differs by 6% on 23 energies (of 36 meV per formula unit on average).", "In undoped crystals, on 33 energies (of 47 meV per formula unit on average), the differences from the RPA are 6% for r²SCAN+rVV10, 33% for r²SCAN, 13% for PBEsol, 35% for LDA and 50% for HSE06.", "A doped cell's stress-free phases are searched twice, the second time harder. So a lower form may remain.", "Another quasi-random arrangement of the dopants changed 84 energies between phases by 24% on average, and 28 meV per formula unit at most."], "doubts": ["Some of these results are doubtful; see the notes after them."], "energy_over_the_polar_phase_meV_per_formula_unit": {"monoclinic (P2₁/c)": {"r²SCAN+rVV10": -3.1, "r²SCAN": -21.4, "PBEsol": -18.8, "HSE06": -28.5, "methods_agree_on_the_sign": "yes among these, but the polar phase isn't kept in LDA"}, "antipolar orthorhombic (Pbca)": {"r²SCAN+rVV10": -0.3, "r²SCAN": -0.5, "PBEsol": 1.4, "HSE06": 2.8, "methods_agree_on_the_sign": "too close to tell among these, but the polar phase isn't kept in LDA"}, "tetragonal (P4₂/nmc)": {"r²SCAN+rVV10": -49.9, "r²SCAN": -44.8, "PBEsol": -45.3, "HSE06": -47.1, "methods_agree_on_the_sign": "yes among these, but the polar phase isn't kept in LDA"}}, "lowest_of_these": {"r²SCAN+rVV10": "tetragonal", "r²SCAN": "tetragonal", "PBEsol": "tetragonal", "HSE06": "tetragonal"}, "r²SCAN+rVV10_over_the_polar_phase_in_two_other_quasi_random_arrangements_searched_once_meV_per_formula_unit": [{"monoclinic": -30.0, "antipolar": -47.3, "tetragonal": -96.2}, {"monoclinic": -16.2, "antipolar": -30.3, "tetragonal": -65.3}], "changes": {"from": "HfO2, stress-free", "the monoclinic (P2₁/c) phase's energy over the polar phase's, in meV per formula unit": {"r²SCAN+rVV10": 41.1, "r²SCAN": 40.3, "PBEsol": 42.0, "HSE06": 40.8, "methods_agree_on_the_sign": "yes among these, but the polar phase isn't kept in LDA"}, "the antipolar orthorhombic (Pbca) phase's energy over the polar phase's, in meV per formula unit": {"r²SCAN+rVV10": 19.5, "r²SCAN": 15.5, "PBEsol": 18.1, "HSE06": 16.2, "methods_agree_on_the_sign": "yes among these, but the polar phase isn't kept in LDA"}, "the tetragonal (P4₂/nmc) phase's energy over the polar phase's, in meV per formula unit": {"r²SCAN+rVV10": -131.2, "r²SCAN": -127.5, "PBEsol": -120.6, "HSE06": -124.3, "methods_agree_on_the_sign": "yes among these, but the polar phase isn't kept in LDA"}, "the polar phase's gap, in eV": {"r²SCAN+rVV10": -0.58, "r²SCAN": -0.53, "PBEsol": -0.46, "HSE06": -0.58, "methods_agree_on_the_sign": "yes among these, but the polar phase isn't kept in LDA"}, "the polar phase's last filled and first empty levels, in eV": {"HSE06": [0.05, -0.54]}}, "phases": {"polar orthorhombic (Pca2₁)": {"search": "PET-MAD relaxed 507 starts, of which 130 kept this phase, and r²SCAN+rVV10 refined 9.", "r²SCAN+rVV10": {"a_b_c_A": [5.201, 5.091, 5.115], "volume_per_cation_site_A3": 33.86, "by_element": {"Er": {"coordination": 7.0, "bond_A": 2.292, "bader_charge_e": 2.22}, "Hf": {"coordination": 6.5, "bond_A": 2.126, "bader_charge_e": 2.72}, "O": {"coordination": 3.4, "bond_A": 2.148, "bader_charge_e": -1.38}}, "mean_anion_shifts_from_fluorite_A": {"tetragonal_along_a": 0.236, "polar_along_c": 0.166, "antipolar_along_c": 0.165}, "rms_shift_from_the_pure_phase_A": 0.31}, "r²SCAN": {"a_b_c_A": [5.219, 5.103, 5.128]}, "PBEsol": {"a_b_c_A": [5.196, 5.088, 5.112]}, "gap_eV": {"r²SCAN+rVV10": 4.4, "r²SCAN": 4.45, "PBEsol": 3.92, "HSE06": 5.56}, "lowest_sites_found": [{"what": "anion vacancy", "bonded_sites": ["Er", "Er", "Hf"], "nearest_dopant_A": 2.0, "nearest_vacancy_A": 6.4}, {"what": "anion vacancy", "bonded_sites": ["Hf", "Hf", "Hf"], "nearest_dopant_A": 4.2, "nearest_vacancy_A": 3.0}, {"what": "anion vacancy", "bonded_sites": ["Hf", "Hf", "Hf"], "nearest_dopant_A": 3.7, "nearest_vacancy_A": 3.0}]}, "monoclinic (P2₁/c)": {"search": "PET-MAD relaxed 355 starts, of which 198 kept this phase, and r²SCAN+rVV10 refined 18.", "r²SCAN+rVV10": {"a_b_c_A": [5.306, 5.164, 5.195], "angles_deg": [90.0, 90.0, 98.7], "volume_per_cation_site_A3": 35.19, "by_element": {"Er": {"coordination": 6.5, "bond_A": 2.265, "bader_charge_e": 2.21}, "Hf": {"coordination": 6.4, "bond_A": 2.115, "bader_charge_e": 2.71}, "O": {"coordination": 3.3, "bond_A": 2.135, "bader_charge_e": -1.37}}}, "r²SCAN": {"a_b_c_A": [5.331, 5.183, 5.205], "angles_deg": [90.0, 90.0, 98.9]}, "PBEsol": {"a_b_c_A": [5.31, 5.168, 5.194], "angles_deg": [90.0, 90.0, 99.0]}, "LDA": {"a_b_c_A": [5.255, 5.12, 5.153], "angles_deg": [90.0, 90.0, 98.9]}, "gap_eV": {"r²SCAN+rVV10": 4.24, "r²SCAN": 4.29, "PBEsol": 3.75, "LDA": 3.72, "HSE06": 5.37}, "last_filled_and_first_empty_levels'_shifts_from_the_polar_phase_eV": {"HSE06": [-0.05, -0.24]}, "lowest_sites_found": [{"what": "anion vacancy", "bonded_sites": ["Er", "Er", "Hf"], "nearest_dopant_A": 2.0, "nearest_vacancy_A": 5.5}, {"what": "anion vacancy", "bonded_sites": ["Hf", "Hf", "Hf"], "nearest_dopant_A": 3.8, "nearest_vacancy_A": 5.2}, {"what": "anion vacancy", "bonded_sites": ["Hf", "Hf", "Hf"], "nearest_dopant_A": 3.6, "nearest_vacancy_A": 5.2}]}, "antipolar orthorhombic (Pbca)": {"search": "PET-MAD relaxed 315 starts, of which 215 kept this phase, and r²SCAN+rVV10 refined 12.", "r²SCAN+rVV10": {"a_b_c_A": [5.237, 5.065, 5.116], "volume_per_cation_site_A3": 33.92, "by_element": {"Er": {"coordination": 6.6, "bond_A": 2.273, "bader_charge_e": 2.21}, "Hf": {"coordination": 6.5, "bond_A": 2.123, "bader_charge_e": 2.72}, "O": {"coordination": 3.4, "bond_A": 2.142, "bader_charge_e": -1.38}}}, "r²SCAN": {"a_b_c_A": [5.248, 5.079, 5.13]}, "PBEsol": {"a_b_c_A": [5.233, 5.062, 5.113]}, "LDA": {"a_b_c_A": [5.188, 5.019, 5.068]}, "gap_eV": {"r²SCAN+rVV10": 4.45, "r²SCAN": 4.5, "PBEsol": 3.95, "LDA": 3.94, "HSE06": 5.57}, "last_filled_and_first_empty_levels'_shifts_from_the_polar_phase_eV": {"HSE06": [-0.14, -0.13]}, "lowest_sites_found": [{"what": "anion vacancy", "bonded_sites": ["Er", "Er", "Hf"], "nearest_dopant_A": 2.0, "nearest_vacancy_A": 2.8}, {"what": "anion vacancy", "bonded_sites": ["Er", "Hf", "Hf", "Hf"], "nearest_dopant_A": 2.2, "nearest_vacancy_A": 2.8}, {"what": "anion vacancy", "bonded_sites": ["Hf", "Hf", "Hf"], "nearest_dopant_A": 3.5, "nearest_vacancy_A": 3.2}]}, "tetragonal (P4₂/nmc)": {"search": "PET-MAD relaxed 219 starts, of which 216 kept this phase, and r²SCAN+rVV10 refined 18.", "r²SCAN+rVV10": {"a_b_c_A": [5.131, 5.112, 5.101], "volume_per_cation_site_A3": 33.45, "by_element": {"Er": {"coordination": 7.2, "bond_A": 2.305, "bader_charge_e": 2.23}, "Hf": {"coordination": 6.7, "bond_A": 2.136, "bader_charge_e": 2.73}, "O": {"coordination": 3.5, "bond_A": 2.158, "bader_charge_e": -1.38}}, "rms_shift_from_the_pure_phase_A": 0.34, "share_of_Hf_and_Zr_with_eight_bonds_of_those_that_vacancies_allow": 0.49}, "r²SCAN": {"a_b_c_A": [5.151, 5.123, 5.116]}, "PBEsol": {"a_b_c_A": [5.127, 5.108, 5.097]}, "LDA": {"a_b_c_A": [5.078, 5.064, 5.052]}, "gap_eV": {"r²SCAN+rVV10": 4.7, "r²SCAN": 4.73, "PBEsol": 4.15, "LDA": 4.12, "HSE06": 5.87}, "last_filled_and_first_empty_levels'_shifts_from_the_polar_phase_eV": {"HSE06": [0.05, 0.36]}, "note": "It's nearer to the cubic phase than to the tetragonal one, and that shift is from the cubic one.", "lowest_sites_found": [{"what": "anion vacancy", "bonded_sites": ["Er", "Hf", "Hf", "Hf"], "nearest_dopant_A": 2.2, "nearest_vacancy_A": 3.6}, {"what": "anion vacancy", "bonded_sites": ["Er", "Hf", "Hf", "Hf"], "nearest_dopant_A": 2.2, "nearest_vacancy_A": 3.6}, {"what": "anion vacancy", "bonded_sites": ["Er", "Hf", "Hf", "Hf"], "nearest_dopant_A": 2.2, "nearest_vacancy_A": 5.7}]}, "non-polar orthorhombic (Pbcn)": {"search": "PET-MAD relaxed 507 starts, of which 0 kept this phase, and r²SCAN+rVV10 refined 2.", "not_found": "In r²SCAN+rVV10 it relaxed to a structure nearer to the tetragonal phase. It ended 0.34 Å rms from the pure tetragonal phase, with 3 atoms over 0.7 Å from its sites, and 23% of the way to the antipolar phase. That end lies at -8.5 meV per formula unit from the polar phase."}}, "r²SCAN+rVV10_structure_of_the_polar_phase": {"cell_A": [[10.402, 0.0, 0.0], [0.0, 10.182, 0.0], [0.0, 0.0, 10.23]], "fractional_positions": {"Er": "0.0020 0.9945 0.9984; 0.2378 0.5127 0.2662; 0.5139 0.2332 0.2685; 0.4988 0.5005 0.5044; 0.4988 0.7510 0.7534; 0.7318 0.5059 0.2500", "Hf": "0.0136 0.0146 0.4863; 0.9854 0.2523 0.2470; 0.9819 0.2470 0.7452; 0.0187 0.5021 0.0013; 0.0077 0.5177 0.5038; 0.9849 0.7400 0.2445; 0.0105 0.7446 0.7603; 0.2373 0.0135 0.2470; 0.2237 0.0110 0.7376; 0.2540 0.2275 0.9827; 0.2614 0.2497 0.4907; 0.2394 0.5117 0.7457; 0.2675 0.7358 0.9993; 0.2712 0.7520 0.5003; 0.5083 0.0058 0.0110; 0.4959 0.0078 0.5169; 0.4825 0.2454 0.7561; 0.5145 0.5061 0.9963; 0.4861 0.7437 0.2429; 0.7581 0.0068 0.2384; 0.7327 0.0148 0.7639; 0.7659 0.2479 0.0024; 0.7628 0.2329 0.4997; 0.7373 0.5020 0.7538; 0.7623 0.7348 0.9859; 0.7532 0.7347 0.5003", "O": "0.1383 0.1414 0.1197; 0.1187 0.1515 0.3686; 0.1239 0.1481 0.6159; 0.1138 0.1398 0.8631; 0.0898 0.3960 0.1608; 0.1549 0.4102 0.4402; 0.0611 0.4193 0.6822; 0.1831 0.4002 0.9180; 0.1273 0.6541 0.1250; 0.1100 0.6567 0.3827; 0.1414 0.6495 0.6279; 0.1203 0.6311 0.8796; 0.0745 0.9082 0.1891; 0.1782 0.9152 0.4229; 0.0665 0.9032 0.6493; 0.1573 0.8762 0.8863; 0.3817 0.1263 0.1229; 0.3684 0.1051 0.3841; 0.3756 0.1272 0.6264; 0.3561 0.0968 0.8703; 0.3792 0.3628 0.3718; 0.3274 0.3599 0.6533; 0.4223 0.3377 0.9278; 0.3836 0.6072 0.1217; 0.3671 0.6335 0.3765; 0.3766 0.6243 0.6288; 0.3670 0.6054 0.8763; 0.3262 0.8535 0.1678; 0.4445 0.8535 0.4145; 0.3510 0.8828 0.6484; 0.4153 0.8502 0.9325; 0.6500 0.1337 0.1243; 0.6336 0.0839 0.3905; 0.6241 0.1423 0.6366; 0.6074 0.1350 0.8805; 0.5600 0.4058 0.1568; 0.6460 0.3603 0.4094; 0.5715 0.4025 0.6908; 0.6801 0.4023 0.9210; 0.6295 0.6538 0.1160; 0.6205 0.6600 0.3753; 0.6463 0.6228 0.6231; 0.6256 0.6317 0.8736; 0.5844 0.9077 0.1782; 0.6501 0.8852 0.6143; 0.6508 0.8931 0.9021; 0.8887 0.1165 0.1293; 0.8718 0.1210 0.3702; 0.8780 0.0951 0.6240; 0.8567 0.1232 0.8719; 0.8348 0.3500 0.1572; 0.9121 0.3577 0.4160; 0.8213 0.3455 0.6605; 0.9309 0.3473 0.9145; 0.8857 0.6148 0.1188; 0.8694 0.6170 0.3800; 0.8884 0.6524 0.6260; 0.8762 0.6080 0.8729; 0.8399 0.8603 0.1263; 0.8754 0.8738 0.4006; 0.8815 0.8654 0.8488"}}, "notes_on_the_results": {"doubts": ["The cell that is listed as the polar phase is strongly distorted, and lies 41% of the way to the tetragonal phase. The other energies count from it.", "In LDA, the polar phase relaxed to a structure nearer to the tetragonal phase. It ended 0.29 Å rms from the pure tetragonal phase, with 0 atoms over 0.7 Å from its sites, and 24% of the way to the polar phase.", "Of two searches for the stress-free antipolar phase, before any neutral vacancy was added, the less distorted cell was kept, which lay 12% of the way to another phase or variant. The other, at 36%, was 16 meV per formula unit lower in r²SCAN+rVV10.", "The cell that is listed as tetragonal is so only on average. It has distorted with the cell's own period, and only 49% of the Hf and Zr that could have eight bonds keep them. An undistorted tetragonal phase would lie higher."]}, "run_times": ["one phase's search with PET-MAD, and its r²SCAN+rVV10 relaxations in our DFT code, 3 runs (93 atoms): 1,421 to 3,257 s each on 4 vCPUs (AMD EPYC).", "one phase's search with PET-MAD, and its r²SCAN+rVV10 relaxations in our DFT code, 17 runs (93 atoms): 1,312 to 6,779 s each on 8 vCPUs (AMD EPYC, Intel Xeon).", "tighter r²SCAN+rVV10 relaxations of the phases in our DFT code, 12 runs (93 atoms): 50 to 444 s each on 8 vCPUs (AMD EPYC, Intel Xeon).", "r²SCAN+rVV10 single points in our DFT code, with a search for lower electronic states and Bader charges (93 atoms): 424 s on 16 vCPUs (AMD EPYC).", "the phases, bands and saddle relaxed again in r²SCAN, in our DFT code, with steps from PET-MAD (93 atoms): 224 s on 8 vCPUs (AMD EPYC).", "tighter r²SCAN relaxations of the phases in our DFT code (93 atoms): 287 s on 8 vCPUs (AMD EPYC).", "r²SCAN single points in our DFT code, with a search for lower electronic states (93 atoms): 296 s on 16 vCPUs (Intel Xeon).", "the phases, bands and saddle relaxed again in PBEsol, in our DFT code, with steps from PET-MAD (93 atoms): 164 s on 8 vCPUs (AMD EPYC).", "tighter PBEsol relaxations of the phases in our DFT code (93 atoms): 201 s on 8 vCPUs (AMD EPYC).", "PBEsol single points in our DFT code, with a search for lower electronic states (93 atoms): 101 s on 16 vCPUs (AMD EPYC).", "the phases, bands and saddle relaxed again in LDA, in our DFT code, with steps from PET-MAD (93 atoms): 308 s on 8 vCPUs (AMD EPYC).", "tighter LDA relaxations of the phases in our DFT code (93 atoms): 138 s on 8 vCPUs (AMD EPYC).", "LDA single points in our DFT code, with a search for lower electronic states (93 atoms): 197 s on 16 vCPUs (Intel Xeon).", "HSE06 single points in our DFT code, with a search for lower electronic states (93 atoms): 39 s on one H100.", "r²SCAN+rVV10 single points in our DFT code, with a search for lower electronic states, 2 runs (93 atoms): 219 to 259 s each on 16 vCPUs (AMD EPYC, AMD EPYC 9755)."]}